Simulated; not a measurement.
{"formula": "Pa2O2Cl5", "space_group": "Cmmm", "property": "orbital make-up of the electronic states", "method": {"name": "r²SCAN+rVV10, with Löwdin's projections of the states", "program": "our DFT code", "known_error": "In our tests on 61 crystals, our DFT code and VASP agreed within 0.05 eV on a centre and 1 point on a share nine times in ten, but another choice of orbitals often changes a share by 10 to 60% of itself, and typically moves a centre by 0.1 eV, or by 0.3 for an early metal's d and 0.7 for a metal's p."}, "notes": ["Our DFT code projects the states on free atoms' orbitals, made orthogonal by Löwdin's method, and our own script averages over energy, so counts and shares are approximate.", "A shell's centre is the mean energy of the middle 80% of its filled states, over all its element's atoms, and its marks are the means around their 10% and 90% points. Its count includes its share of the bonds, so a formally empty shell has one too.", "What a shell has below the lowest energy that is counted, as in the 2s bands of N, O and F, is left out, so its count can be short.", "Energies are from the valence-band top, and states are counted down to −12 eV. A shell may have gaps between its marks, so its centre is a mean and needn't be a level. Weight in a distant band can pull a mark far out, and the centre too.", "In reality the 5f states of Pa are much changed by spin–orbit coupling and by correlation, which are left out, so their figures are only a rough guide.", "The shares of the highest filled and the lowest empty state are means over any states that are degenerate with them. Those within 0.3 eV can differ, since a flatter band nearby can outweigh that state.", "The rest of the states lies in shells that aren't named, such as most elements' outer s, or in no orbital, as between the atoms. Most metals' empty p shells aren't projected on, so their neighbours' counts and shares take in part of that weight.", "The d shell of Pa is wide enough to take in part of the neighbours' states, so its weight in the filled states can be too high.", "The remaining notes are on the crystal's structure and ground state.", "Few compounds of Pa have been made, so a missing competing phase is likelier than usual.", "A partly filled 5f shell has several states in r²SCAN, and a calculation can end in one that is up to 0.1 eV per atom above the lowest, with another gap and another ranking of the magnetic orders.", "r²SCAN puts the filled 5f levels of protactinium too high and the empty ones too low, so the real gap may be much wider than r²SCAN's, as it was by 1.5 to 2 eV in our tests of three dioxides.", "With spin–orbit coupling a gap in r²SCAN+rVV10 is usually too narrow, so it needn't be nearer the real one than the gap without.", "r²SCAN+rVV10 can choose the wrong magnetic order, or give one to a crystal that really has none."], "caution": "The crystal's structure or ground state is in some doubt; see the notes after the results.", "structure": {"cell": {"a": 8.524, "b": 13.844, "c": 4.14}, "sites": [["Pa", "4i", 0, 0.1996, 0], ["O", "4j", 0, 0.1996, 0.5], ["Cl", "2a", 0, 0, 0], ["Cl", "8p", 0.1897, 0.3614, 0]], "relaxed_in": "r²SCAN+rVV10", "starting_structure": "a guess, made by putting other elements into another crystal's structure, and relaxing or resizing it with learned potentials"}, "values": {"filled_shells": {"Pa 6d": {"electrons_per_atom": 1.6, "centre_eV": -5.55, "lower_mark_eV": -6.5, "upper_mark_eV": -4.2}, "Pa 5f": {"electrons_per_atom": 1.6, "centre_eV": -3.28, "lower_mark_eV": -5.4, "upper_mark_eV": 0.0}, "O 2p": {"electrons_per_atom": 4.4, "centre_eV": -5.26, "lower_mark_eV": -6.5, "upper_mark_eV": -3.9}, "Cl 3p": {"electrons_per_atom": 5.3, "centre_eV": -4.26, "lower_mark_eV": -5.7, "upper_mark_eV": -3.3}}, "shares_within_0.3_eV_of_the_valence_band_top_percent": {"Pa 5f": 99, "Cl 3p": 1}, "shares_within_0.3_eV_of_the_conduction_band_bottom_percent": {"Pa 5f": 94, "Cl 3p": 5, "the rest": 1}, "shares_of_the_highest_filled_state_percent": {"Pa 5f": 98, "Cl 3p": 1}, "shares_of_the_lowest_empty_state_percent": {"Pa 5f": 95, "Cl 3p": 4, "the rest": 1}}, "ground_state": {"method": "r²SCAN+rVV10", "program": "our DFT code", "energy_above_hull_meV_per_atom": 17, "magnetic_order": "antiferromagnetic"}, "notes_on_the_results": {"notes": ["The remaining notes are on the crystal's structure and ground state.", "The ground state's moments on protactinium are the spins alone, without the orbital moments that spin–orbit coupling brings. The real moments on protactinium, and their order, may be quite different, or they may vanish.", "In its magnetic order, a distortion shifts atoms by up to 0.01 Å, which is averaged out in the structure that is given."]}, "run_times": {"this_property": ["Our DFT code, r²SCAN+rVV10 single point with density of states (18 atoms, 4×4×4 k-mesh, 8×8×8 k-mesh for the density of states, spin-polarised): 98 s on 16 vCPUs (Intel Xeon)."]}}